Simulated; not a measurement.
{"formula": "C12H12Br4CuN2", "space_group": "P-1", "property": "magnetic ground state among collinear orders", "method": {"name": "r²SCAN+rVV10", "program": "dft", "known_error": "On insulators without a U in our tests, it told rightly whether a magnet has a net moment or is an antiferromagnet in 124 of 135, missed measured ordered moments by 0.4 μB on average, and gave an order to 9 of 22 that really have none. Its competing phases and elements may have used any of our builds. Put on one zero, their energies agreed within 0.13 meV per atom in nine of ten, but about one magnetic run in fifty ended in another state."}, "notes": ["The moments are spins alone, and a site's is that within a sphere whose radius is about 0.4 of its atom's shortest bond.", "A label such as Br1 counts that element's sites, in the structure's order.", "r²SCAN binds monovalent Cu in halides too weakly against divalent Cu and the metal, by 0.3 to 0.5 eV for each Cu atom in our tests against measurement. So it makes the real CuCl, CuBr and CuI unstable, and halides with less Cu too stable.", "Without a U, the gap in r²SCAN+rVV10 of a compound with moments on an open d shell can be several times too narrow."], "caution": "Some of these results are doubtful; see the notes after them.", "values": {"magnetic_order": "ferromagnetic", "kind_of_order_is_decided_in_this_method": false, "net_moment_μB_per_formula_unit": 1.0, "magnetisation_T": 0.031, "site_moments_μB": {"N": 0.05, "Cu": 0.54, "Br1": 0.1}}, "structure": {"cell": {"a": 6.305, "b": 7.347, "c": 9.439, "alpha": 104.86, "beta": 88.97, "gamma": 115.8}, "sites": [["N", "2i", 0.1148, 0.1428, 0.8448], ["H", "2i", 0.0821, 0.7241, 0.5654], ["H", "2i", 0.2788, 0.9673, 0.5357], ["H", "2i", 0.2799, 0.7348, 0.4279], ["H", "2i", 0.3109, 0.4452, 0.5531], ["H", "2i", 0.3916, 0.5102, 0.2506], ["H", "2i", 0.4654, 0.2842, 0.9328], ["Cu", "1a", 0, 0, 0], ["C", "2i", 0.0171, 0.2232, 0.6305], ["C", "2i", 0.0412, 0.8803, 0.2593], ["C", "2i", 0.1646, 0.8019, 0.4812], ["C", "2i", 0.2565, 0.3579, 0.6349], ["C", "2i", 0.3448, 0.2721, 0.8464], ["C", "2i", 0.4218, 0.3833, 0.7427], ["Br", "2i", 0.0712, 0.7062, 0.8628], ["Br", "2i", 0.361, 0.0614, 0.2457]], "relaxed_in": "r²SCAN+rVV10", "starting_structure": "a measured one from the Crystallography Open Database"}, "ground_state": {"method": "r²SCAN+rVV10", "program": "dft", "energy_above_hull_meV_per_atom": 237}, "notes_on_the_results": {"notes": ["The lowest orders that were compared lie within 1 meV per magnetic atom of each other, so in this method the crystal would order only below about 10 K, if at all, unless other pairs of spins couple more strongly.", "The magnetic order is undecided, since the lowest states are too close to rank with confidence. One of them has opposed spins and no net moment, and the values are for another.", "This is the lowest state found from nine collinear starts. With the full k-points, and relaxed only where that promised a gain, the best other state, in which the share of Cu–Cu pairs that are opposed is all at 6.31 Å, all at 7.31 Å and all at 9.44 Å, lies within 0.1 meV per Cu of it. The gap depends on the order: in r²SCAN+rVV10 and on the same k-points, another state, with opposed spins and no net moment, has a gap that is 0.08 eV wider."]}}